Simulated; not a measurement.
{"formula": "ZnBeSi2N4", "space_group": "I-4", "property": "point defect", "of": {"defect": "N vacancy"}, "method": {"name": "r²SCAN supercell at one k-point, searched from several starting structures in PBEsol, corrected for its size, and set against HSE06's band edges", "program": "VASP 6.6.1, with our DFT code for the band edges and the permittivity, and pydefect 0.10.1 for the correction", "known_error": "Seven anion vacancies' levels were 0.6 eV from measured ones on average; formation energies were 0.5 eV off for Schottky and Frenkel pairs, nearly all in halides, and a like calculation of neutral oxygen vacancies was 0.8 eV off."}, "notes": ["Charges from +3 to −3 were calculated, in a supercell of 96 atoms whose images lie 9.9 Å apart. There, at one mean-value k-point, away from Γ, VASP relaxed 19 defect structures with PBEsol, and then, with r²SCAN, the best at each charge that the defect held. A relaxation stops, often at its first step in the second functional, once it is predicted to gain under 4 meV more in the first or 8 meV in the second, and that gain is counted. One that runs out of steps may have up to 50 meV left. The size correction (after Kumagai and Oba) uses a static permittivity of 8.7 to 9.1 by axis.", "Aligned by the mean electrostatic potential, HSE06's valence-band top lies 0.75 eV below r²SCAN's, and its conduction-band bottom 0.01 eV below r²SCAN's, whose gap is 4.04 eV with the supercell's settings. Unless it is said below, a deep level stays put while those edges move, so its depth changes by that edge's shift.", "The remaining notes are on the crystal's structure and ground state.", "The gap in r²SCAN is typically 20 to 30% too narrow, by our tests."], "caution": "Some of these results are doubtful; see the notes after them.", "structure": {"cell": {"a": 4.24, "c": 8.256}, "sites": [["Zn", "2a", 0, 0, 0], ["Be", "2c", 0, 0.5, 0.25], ["Si", "2b", 0, 0, 0.5], ["Si", "2d", 0, 0.5, 0.75], ["N", "8g", 0.219, 0.2311, 0.6336]], "relaxed_in": "r²SCAN", "starting_structure": "a calculated one from the Open Quantum Materials Database"}, "values": {"host_band_gap_eV": 4.79, "stable_charges": [3, 1, 0, -1], "further_charges_may_be_stable": true, "transition_levels": [{"charges": "+3/+1", "above_valence_band_eV": 0.67, "below_conduction_band_eV": 4.12}, {"charges": "+1/0", "above_valence_band_eV": 3.75, "below_conduction_band_eV": 1.04}, {"charges": "0/-1", "above_valence_band_eV": 4.49, "below_conduction_band_eV": 0.29}], "formation_energy_with_fermi_level_at_valence_band_top_eV": {"+3": -1.24, "+2": -0.56, "+1": 0.1, "0": 3.85, "-1": 8.35, "-2": 13.75}, "formation_energy_with_fermi_level_in_mid_gap_eV": 2.5, "growth_for_these_energies": {"favours_the_defect": "most", "chemical_potentials_from_elements_at_0_K_eV": {"N": -1.31}, "in_equilibrium_with": ["the phases into which the crystal would decompose, in its place", "elemental Zn", "solid ZnSiN₂ from the Materials Project", "solid Si₃N₄ from the Materials Project"]}, "opposite_growth": {"chemical_potentials_from_elements_at_0_K_eV": {"N": -1.03}, "in_equilibrium_with": ["the phases into which the crystal would decompose, in its place", "N₂ gas at 1000 K and 1 bar"], "adds_to_formation_energy_eV": 0.28}, "unpaired_electrons": {"+3": 0, "+1": 0, "0": 1, "-1": 0}, "capture_of_a_carrier": {"charge_before": 0, "captures": "hole", "zero_phonon_line_eV": 3.75, "relaxation_energy_eV": 0.7, "mean_phonon_energy_meV": 76, "huang_rhys_factor": 9.2, "classical_barrier_to_nonradiative_capture_eV": 3.28, "emission_peak_if_radiative_eV": 3.04, "emission_width_at_300_K_eV": 0.58}}, "ground_state": {"method": "r²SCAN", "program": "our DFT code", "energy_above_hull_meV_per_atom": 51, "magnetic_order": "none"}, "notes_on_the_results": {"notes": ["The level (+3/+1) takes more than one electron at once, but there the charge +2 lies 0.01 eV higher, so near that a negative U isn't shown.", "At a charge of +3, its 2 nearest Si (at first 1.75 Å away) move about 0.45 Å outwards, its nearest Be (at first 1.82 Å away) moves about 0.45 Å outwards, and its nearest Zn (at first 1.98 Å away) moves about 0.2 Å outwards. At a charge of +1, its 2 nearest Si (at first 1.75 Å away) move about 0.05 Å outwards, its nearest Be (at first 1.82 Å away) moves about 0.4 Å outwards, and its nearest Zn (at first 1.98 Å away) moves about 0.2 Å inwards. At a charge of 0, with one unpaired electron and 49% of the atoms' spin on two Si, its 2 nearest Si (at first 1.75 Å away) move about 0.05 Å outwards, its nearest Be (at first 1.82 Å away) moves about 0.3 Å outwards, and its nearest Zn (at first 1.98 Å away) moves about 0.4 Å inwards. At a charge of −1, its 2 nearest Si (at first 1.75 Å away) move by under 0.05 Å on average, its nearest Be (at first 1.82 Å away) moves about 0.15 Å outwards, and its nearest Zn (at first 1.98 Å away) moves about 0.55 Å inwards.", "These energies put the crystal 51 meV per atom above its competing phases of other formulas, so it is taken as level with them, which narrows the chemical potentials' range or fixes them.", "At a charge of 0 the defect can capture a hole from the valence-band top, which frees 3.75 eV. The atoms then move, by 2.0 amu^½ Å in mass-weighted distance, and give 0.70 eV to phonons, so the emission peaks at 3.04 eV. Of that relaxation, 0.21 eV is the correction for the cell's size, mostly for the ions' polarisation beyond it. The motion and its forces are only those within the cell. By the forces that set off that motion, the phonons' mean energy is 76 meV, and so the Huang–Rhys factor is 9.2. That makes the band 0.55 eV wide at half its height in the cold, and 0.58 eV at 300 K. The two states' parabolas cross 3.3 eV up, which is the classical barrier to capture without light. Any error in HSE06's gap passes into these energies. Stiff modes rule the phonons' mean energy, so the Huang–Rhys factor is a lower bound. In our tests in GaN, this method's emission peaks were 0.15 to 0.9 eV too low.", "With the Fermi level at the valence-band top, the formation energy is 19.61 eV at a charge of −3. By these runs that charge is never stable, and in a larger cell the defect may not keep it.", "N₂ is taken as no richer than at 1000 K and 1 bar, and all else is at 0 K. With the Fermi level less than 0.41 eV above the valence-band top its energy is below zero, so it would form until it had pushed the Fermi level back. No growth is in equilibrium with so unstable a crystal. Its own atoms' chemical potentials are on average 0.05 eV higher than those that are used, and one element's may be many times that, which would shift the formation energies, but not the levels.", "The size correction reaches 1.7 eV, so the energy at a charge of +3 is less sure. The level (+3/+1) lies inside r²SCAN's own valence band, and would leave the gap if it moved with that edge to HSE06's. HSE06 often makes so wide a gap too narrow, by a few tenths of an eV or, in the widest, by over 2 eV, so levels may lie further from one edge or both than is given, and one just inside the true gap may be missed. The edges' error also passes into the formation energies of charged states, and of those with a shallow or localised carrier."]}, "run_times": {"this_property": ["Our DFT code, r²SCAN single point (8 atoms, 128 k-points): 6 s on 4 vCPUs (Intel Xeon Platinum 8259CL).", "Our DFT code, HSE06 single point with band energies (8 atoms, 75 k-points, bands at 3 k-points): 19 s on 16 vCPUs (AMD EPYC).", "Our DFT code, r²SCAN single point with band energies (8 atoms, 245 k-points, bands at 4 k-points): 7 s on 4 vCPUs (AMD EPYC).", "Our DFT code, r²SCAN DFPT Γ-point phonons, permittivity and Born charges with their ground state (8 atoms, 128 k-points, further k-points of its own for the field's response): 12 s on 16 vCPUs (AMD EPYC).", "pydefect, finite-size charge corrections, 24 runs: 2 to 4 s each on 4 vCPUs, summing to 62 s.", "Its runs, timed or not, include those on the perfect crystal, and any on an element, but not those behind its hull of competing phases."]}}